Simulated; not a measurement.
{"formula": "Cu3NbTe3S", "space_group": "R3m", "property": "Seebeck coefficient against doping and temperature", "of": {"carriers": "holes"}, "method": {"name": "Boltzmann equation at a constant relaxation time, on r²SCAN's bands with spin–orbit coupling and without rVV10", "program": "The DFT code and BoltzTraP2 26.3.1", "known_error": "In our tests on 18 doped crystals with gaps under 1 eV in r²SCAN, it missed 76 measured coefficients by 24 μV/K in the median, and nine in ten by under 100."}, "notes": ["BoltzTraP2 interpolated the bands from 159 k-points that symmetry leaves distinct, and misses further points near the edges by about 1 meV.", "Each mass is that of one parabolic band with as many holes and the same conductivity or Seebeck coefficient. Those are of the holes alone, and count the undoped crystal's own among them.", "The values without an axis are for grains of all orientations side by side.", "While one sign of carrier conducts, the coefficient depends on how the relaxation time changes with energy, and not on its length. The second set of values has scattering in proportion to the density of states, which in doped crystals missed measurements by more, nearly always falling short, and sometimes had the wrong sign.", "Doping only moves the Fermi level in the static crystal's bands, which is crude at 10²¹ per cm³. Phonon drag and polarons are left out, and whether the crystal can be so doped or so heated isn't calculated.", "The remaining notes are on the crystal's structure and ground state.", "r²SCAN+rVV10 puts Cu's and Ag's filled d levels too high, so such a compound's gap is typically 0.6 to 1.1 eV too narrow, and can close."], "caution": "Some of these results are doubtful; see the notes after them.", "values": {"net_doping_per_cm3": [1e+18, 1e+19, 1e+20, 1e+21], "seebeck_coefficient_microvolt_per_K": {"300 K": [385, 196, 63, 48], "600 K": [485, 291, 133, 87], "900 K": [506, 375, 207, 118]}, "seebeck_coefficient_with_scattering_by_density_of_states_microvolt_per_K": {"300 K": [335, 147, 21, -7], "600 K": [417, 222, 55, -21], "900 K": [462, 279, 99, -16]}, "seebeck_coefficient_by_axis_microvolt_per_K": {"a": {"300 K": [386, 196, 61, 42], "600 K": [482, 288, 126, 75], "900 K": [499, 365, 194, 104]}, "c": {"300 K": [382, 194, 69, 59], "600 K": [495, 303, 156, 107], "900 K": [526, 406, 242, 142]}}, "conductivity_over_relaxation_time_1e18_per_ohm_m_s": {"300 K": [0.061, 0.6, 4.9, 29], "600 K": [0.053, 0.52, 4.5, 27], "900 K": [0.049, 0.42, 3.7, 23]}, "conductivity_over_relaxation_time_by_axis_1e18_per_ohm_m_s": {"a": {"300 K": [0.071, 0.7, 5.7, 28], "600 K": [0.062, 0.6, 5.0, 26], "900 K": [0.055, 0.47, 4.1, 22]}, "c": {"300 K": [0.042, 0.41, 3.4, 31], "600 K": [0.037, 0.36, 3.3, 29], "900 K": [0.038, 0.32, 3.0, 25]}}, "undoped_seebeck_coefficient_microvolt_per_K": {"600 K": 322, "900 K": 236}, "undoped_seebeck_coefficient_with_scattering_by_density_of_states_microvolt_per_K": {"600 K": 785, "900 K": 520}, "undoped_seebeck_coefficient_by_axis_microvolt_per_K": {"a": {"600 K": 357, "900 K": 245}, "c": {"600 K": 218, "900 K": 209}}, "undoped_conductivity_over_relaxation_time_1e18_per_ohm_m_s": {"600 K": 0.00052, "900 K": 0.021}, "undoped_conductivity_over_relaxation_time_by_axis_1e18_per_ohm_m_s": {"a": {"600 K": 0.00058, "900 K": 0.023}, "c": {"600 K": 0.00039, "900 K": 0.017}}, "undoped_carriers_of_each_sign_per_cm3": {"600 K": 6800000000000000.0, "900 K": 3.5e+17}, "fermi_level_below_the_valence_band_top_eV": {"300 K": [-0.05, 0.02, 0.16, 0.42], "600 K": [-0.16, -0.04, 0.13, 0.39], "900 K": [-0.3, -0.13, 0.08, 0.35]}, "conductivity_mass_in_electron_masses": {"300 K": [0.46, 0.47, 0.57, 0.97], "600 K": [0.53, 0.54, 0.63, 1.1], "900 K": [0.66, 0.67, 0.76, 1.2]}, "seebeck_mass_in_electron_masses": {"300 K": [0.43, 0.43, 0.46, 1.6], "600 K": [0.47, 0.47, 0.56, 1.5], "900 K": [0.61, 0.62, 0.73, 1.5]}, "highest_power_factor_over_relaxation_time_1e10_W_per_m_K2_s": {"300 K": 6.7, "600 K": 20, "900 K": 32}, "doping_at_that_power_factor_per_cm3": {"300 K": 1e+21, "600 K": 1e+21, "900 K": 1e+21}, "seebeck_coefficient_at_that_power_factor_microvolt_per_K": {"300 K": 48, "600 K": 87, "900 K": 118}, "with_a_coefficient_of_at_least_100_microvolt_per_K": {"highest_power_factor_over_relaxation_time_1e10_W_per_m_K2_s": {"300 K": 2.5, "600 K": 13}, "doping_at_that_power_factor_per_cm3": {"300 K": 2e+19, "600 K": 4e+20}, "seebeck_coefficient_at_that_power_factor_microvolt_per_K": {"300 K": 136, "600 K": 100}}, "gap_of_these_bands_eV": 0.97}, "structure": {"cell": {"a": 8.12, "c": 10.241}, "sites": [["Cu", "9b", 0.1605, 0.8395, 0], ["Nb", "3a", 0, 0, 0.1706], ["Te", "9b", 0.1777, 0.8223, 0.2547], ["S", "3a", 0, 0, 0.9445]], "relaxed_in": "r²SCAN+rVV10", "starting_structure": "a calculated one, made by putting other elements into a structure from the Materials Project or the Crystallography Open Database and relaxing it with the learned potential PET-OMat"}, "ground_state": {"method": "r²SCAN+rVV10", "program": "dft", "energy_above_hull_meV_per_atom": 22, "magnetic_order": "none"}, "notes_on_the_results": {"notes": ["The undoped crystal's own electrons and holes change the coefficient by 10 μV/K or more up to 10¹⁸ per cm³ at 900 K, and the second set's often at heavier doping and lower temperature too. Those values hang on the gap, and on giving electrons and holes the same relaxation time. r²SCAN usually makes a gap too narrow. HSE06 gives these bands a gap of 1.39 eV.", "The bands have a gap of 0.97 eV, against a gap of 1.02 eV without spin–orbit coupling.", "Within 0.3 eV of their top, the valence bands have maxima at the zone-boundary point k = (0, 0, 1.5) (one valley) and at the zone-boundary point k = (0, 0, 1.5) (one valley, 0.27 eV lower). Here k is in the reciprocal axes of the conventional cell. Valleys with a barrier of under 15 meV between them count as one.", "The undoped values hang on the gap, and the coefficient above all on the assumption that electrons and holes have the same relaxation time. At 600 K they hold only for a perfect crystal, since a real one's defects can outnumber so few carriers. At 600 K the coefficient can be tens of μV/K off, since the sums count no state over 18 kT from the Fermi level. At 300 K the gap is too wide for the sums to give them.", "The highest power factor is sought among the dopings of 10¹⁷ to 10²¹ per cm³ that give the coefficient the carriers' own sign, and leave the Fermi level within 0.5 eV of the gap. At 300, 600 and 900 K it is still rising at one of those limits. At 300 and 600 K its coefficient is under 100 μV/K in size, so the carriers' own conduction of heat would leave a poor thermoelectric."]}, "run_times": {"this_property": ["r²SCAN single point, 2 runs (8 atoms): 12 s (54 k-points) and 13 s (256 k-points) on 4 vCPUs (AMD EPYC).", "r²SCAN single point with band energies, 2 runs (8 atoms, 54 k-points): 17 s (bands at 20 k-points) and 22 s (bands at 50 k-points) on 4 vCPUs (AMD EPYC).", "r²SCAN+SOC single point with band energies, 3 runs (8 atoms, 54 k-points): from 15 s (bands at 33 k-points) to 43 s (bands at 131 k-points) on 16 vCPUs, summing to 76 s.", "BoltzTraP2, band interpolation and Boltzmann transport (8 atoms, 16 bands, 159 irreducible k-points): 6 s on 4 vCPUs (AMD EPYC).", "BoltzTraP2, band interpolation and search for valleys (8 atoms, 16 bands, 159 irreducible k-points): 2 s on 4 vCPUs (AMD EPYC).", "Together these used 25 vCPU-minutes."]}}